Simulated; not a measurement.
{"formula": "Na2Zn3(SeO3)4", "space_group": "C2/c", "property": "the gap in a hybrid made for molecules, with unscreened exchange at long range", "method": {"name": "a long-range corrected hybrid, starting from the crystal as relaxed in r²SCAN", "program": "dft", "settings": {"hybrid": "CAM-B3LYP"}, "run_in": "CAM-B3LYP", "as_run": ["The DFT code calculated the crystal as relaxed in r²SCAN, with no atom moved, in CAM-B3LYP, which has 19% exact exchange at short range and 65% at long range, with parameters fitted to molecules."], "in_general": "CAM-B3LYP (Yanai et al., 2004) and LC-ωPBE (Vydrov and Scuseria, 2006) lack a crystal's screening. Spin–orbit coupling and zero-point motion are left out. Allowing for those, in our tests CAM-B3LYP's gaps were 1 to 3 eV too wide in semiconductors and main-group oxides, and LC-ωPBE's 4 to 5, reaching 5 and 7 with partly filled d shells. CAM-B3LYP was within about 1 eV in alkali halides and alkaline-earth fluorides. The DFT code gives the levels and the moments. Our own scripts find the band edges, taking levels between the k-mesh's points from a like hybrid of shorter range."}, "notes": ["The DFT code calculated the crystal as relaxed in r²SCAN, with no atom moved, in CAM-B3LYP, which has 19% exact exchange at short range and 65% at long range, with parameters fitted to molecules."], "structure": {"cell": {"a": 12.209, "b": 6.704, "c": 14.573, "beta": 90.2}, "sites": [["Na", "8f", 0.1266, 0.1345, 0.465], ["Zn", "4e", 0, 0.2315, 0.25], ["Zn", "8f", 0.0075, 0.3122, 0.868], ["Se", "8f", 0.1403, 0.33, 0.0682], ["Se", "8f", 0.1813, 0.1014, 0.7313], ["O", "8f", 0.0301, 0.4009, 0.14], ["O", "8f", 0.0679, 0.2107, 0.9845], ["O", "8f", 0.0982, 0.0879, 0.6368], ["O", "8f", 0.1274, 0.3088, 0.7808], ["O", "8f", 0.1283, 0.0892, 0.2964], ["O", "8f", 0.1752, 0.4515, 0.524]], "relaxed_in": "r²SCAN", "starting_structure": "a measured one from the Crystallography Open Database"}, "values": {"band_gap_by_CAM-B3LYP_in_eV": 8.27}, "notes_on_the_results": {"notes": ["Band gap (CAM-B3LYP): 8.27 eV, indirect, from the zone-boundary point k = (1, 0, 0) to a point near k = (0, 0.22, 0). The least direct gap is 8.38 eV, at a point near k = (0.88, 0, −0.3). r²SCAN's own gap is 4.09 eV, and its least direct gap is 4.21 eV. Here k is in the reciprocal axes of the conventional cell."]}, "run_times": {"this_calculation": ["CAM-B3LYP single point (42 atoms, 9 k-points): 3.3 min on 16 vCPUs (Intel Xeon).", "The DFT code, double-range-separated hybrid single point with band energies (42 atoms, 9 k-points, bands at 8 k-points): 10 min on 16 vCPUs (AMD EPYC).", "Together these used 3.7 vCPU-hours."]}}